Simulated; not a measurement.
{"series": "dissociative adsorption, as the site changes (reaction: Ge₂H₆(g) → Ge₂H₅* + H*; crystal: Si; face: (001)-2×1; cover of the other sites: H)", "what_changes": "the site", "about": "These values are gathered from the members' own records, and the series may have further members that aren't given here. A pair of members is compared in the methods that have both. The methods disagree on it if two put it in opposite orders, each by more than any stated margin, and it's otherwise too close to tell if one is within that margin. Signs are counted likewise. A percentage is null where the mean size is within the margin. Agreement between methods doesn't show that they're right.", "quantities": [{"quantity": "the barrier from the lowest earlier minimum on the surface to the saddle, in eV", "methods_and_checks": [{"for": ["at neighbouring atoms of two dimers in one row (bare Si and bare Si)"], "about": "Plane-wave PAW DFT on slabs in the DFT code, with no zero-point terms. A learned potential proposed the structures, r²SCAN+rVV10 converged them, and any other method is a single point on those. This sort of step missed our check against measurements. Against 3 measured activation energies of hydrides' and HCl's sticking on Si(001) and Ge(001), with zero-point terms added and the lowest of our mechanisms for each, r²SCAN+rVV10 was off by 0.33 eV on average (98% of their mean size), and too low in each. On the same structures the error was 0.26 eV (77%) in HSE06-D3(BJ), 0.21 eV (62%) in rev-vdW-DF2, 0.19 eV (57%) in RPBE. An apparent activation energy of sticking is only a rough measure of the saddle's energy from the gas. RPBE has no dispersion term, so can put a state that dispersion binds, as it does a large adsorbed molecule, far too high. The methods' agreement is therefore also counted without it."}, {"for": ["at the two atoms of one dimer (bare Si and bare Si)"], "about": "Plane-wave PAW DFT on slabs in the DFT code, with no zero-point terms. A learned potential proposed the structures, r²SCAN+rVV10 converged them, and any other method is a single point on those. This sort of step missed our check against measurements. Against 3 measured activation energies of hydrides' and HCl's sticking on Si(001) and Ge(001), with zero-point terms added and the lowest of our mechanisms for each, r²SCAN+rVV10 was off by 0.33 eV on average (98% of their mean size), and too low in each. On the same structures the error was 0.26 eV (77%) in HSE06-D3(BJ), 0.21 eV (62%) in rev-vdW-DF2, 0.19 eV (57%) in RPBE. An apparent activation energy of sticking is only a rough measure of the saddle's energy from the gas. RPBE has no dispersion term, so can put a state that dispersion binds, as it does a large adsorbed molecule, far too high. The methods' agreement is therefore also counted without it. A value “on a cluster” is a hybrid's on the slab, corrected to the named method on a cluster that is cut from it, and so isn't independent of that hybrid's."}], "members": [{"member": "at neighbouring atoms of two dimers in one row (bare Si and bare Si)", "note": "Its own record lists a doubt. Its saddle is very loose, or another motion's.", "r²SCAN+rVV10": 0.07, "HSE06-D3(BJ)": 0.15, "rev-vdW-DF2": 0.02, "RPBE": 0.0}, {"member": "at the two atoms of one dimer (bare Si and bare Si)", "r²SCAN+rVV10": 0.23, "HSE06-D3(BJ)": 0.23, "rev-vdW-DF2": 0.24, "RPBE": 0.22, "ωB97M-V on a cluster": 0.35}], "agreement": {"margin": 0.03, "all methods but RPBE and ωB97M-V on a cluster": {"on_each_member's_sign": {"agree": 1, "disagree": 0, "too_close_to_tell": 1}, "on_each_pair's_order": {"agree": 1, "disagree": 0}}, "all methods": {"on_each_member's_sign": {"agree": 1, "disagree": 0, "too_close_to_tell": 1}, "on_each_pair's_order": {"agree": 1, "disagree": 0}}, "HSE06-D3(BJ) against r²SCAN+rVV10": {"on_each_member's_sign": {"agree": 2, "disagree": 0}, "on_each_pair's_order": {"agree": 1, "disagree": 0}, "mean_difference": 0.04, "mean_absolute_difference_as_percent_of_the_mean_size": 26.7, "mean_absolute_difference_in_changes_between_members_as_percent_of_their_mean_size": 50.0}, "rev-vdW-DF2 against r²SCAN+rVV10": {"on_each_member's_sign": {"agree": 1, "disagree": 0, "too_close_to_tell": 1}, "on_each_pair's_order": {"agree": 1, "disagree": 0}, "mean_difference": -0.02, "mean_absolute_difference_as_percent_of_the_mean_size": 20.0, "mean_absolute_difference_in_changes_between_members_as_percent_of_their_mean_size": 37.5}, "RPBE against r²SCAN+rVV10": {"on_each_member's_sign": {"agree": 1, "disagree": 0, "too_close_to_tell": 1}, "on_each_pair's_order": {"agree": 1, "disagree": 0}, "mean_difference": -0.04, "mean_absolute_difference_as_percent_of_the_mean_size": 26.7, "mean_absolute_difference_in_changes_between_members_as_percent_of_their_mean_size": 37.5}}}, {"quantity": "the largest rise on the whole way from the reactants to the products, any desorption included, in eV", "methods_and_checks": [{"for": ["at neighbouring atoms of two dimers in one row (bare Si and bare Si)"], "about": "Plane-wave PAW DFT on slabs in the DFT code, with no zero-point terms. A learned potential proposed the structures, r²SCAN+rVV10 converged them, and any other method is a single point on those. This sort of step missed our check against measurements. Against 3 measured activation energies of hydrides' and HCl's sticking on Si(001) and Ge(001), with zero-point terms added and the lowest of our mechanisms for each, r²SCAN+rVV10 was off by 0.33 eV on average (98% of their mean size), and too low in each. On the same structures the error was 0.26 eV (77%) in HSE06-D3(BJ), 0.21 eV (62%) in rev-vdW-DF2, 0.19 eV (57%) in RPBE. An apparent activation energy of sticking is only a rough measure of the saddle's energy from the gas. RPBE has no dispersion term, so can put a state that dispersion binds, as it does a large adsorbed molecule, far too high. The methods' agreement is therefore also counted without it."}, {"for": ["at the two atoms of one dimer (bare Si and bare Si)"], "about": "Plane-wave PAW DFT on slabs in the DFT code, with no zero-point terms. A learned potential proposed the structures, r²SCAN+rVV10 converged them, and any other method is a single point on those. This sort of step missed our check against measurements. Against 3 measured activation energies of hydrides' and HCl's sticking on Si(001) and Ge(001), with zero-point terms added and the lowest of our mechanisms for each, r²SCAN+rVV10 was off by 0.33 eV on average (98% of their mean size), and too low in each. On the same structures the error was 0.26 eV (77%) in HSE06-D3(BJ), 0.21 eV (62%) in rev-vdW-DF2, 0.19 eV (57%) in RPBE. An apparent activation energy of sticking is only a rough measure of the saddle's energy from the gas. RPBE has no dispersion term, so can put a state that dispersion binds, as it does a large adsorbed molecule, far too high. The methods' agreement is therefore also counted without it. A value “on a cluster” is a hybrid's on the slab, corrected to the named method on a cluster that is cut from it, and so isn't independent of that hybrid's."}], "members": [{"member": "at neighbouring atoms of two dimers in one row (bare Si and bare Si)", "note": "Its own record lists a doubt. Its saddle is very loose, or another motion's.", "r²SCAN+rVV10": 0.07, "HSE06-D3(BJ)": 0.15, "rev-vdW-DF2": 0.02, "RPBE": 0.33}, {"member": "at the two atoms of one dimer (bare Si and bare Si)", "r²SCAN+rVV10": 0.23, "HSE06-D3(BJ)": 0.23, "rev-vdW-DF2": 0.24, "RPBE": 0.32, "ωB97M-V on a cluster": 0.35}], "agreement": {"margin": 0.03, "all methods but RPBE and ωB97M-V on a cluster": {"on_each_member's_sign": {"agree": 1, "disagree": 0, "too_close_to_tell": 1}, "on_each_pair's_order": {"agree": 1, "disagree": 0}}, "all methods": {"on_each_member's_sign": {"agree": 1, "disagree": 0, "too_close_to_tell": 1}, "on_each_pair's_order": {"agree": 0, "disagree": 0, "too_close_to_tell": 1}}, "HSE06-D3(BJ) against r²SCAN+rVV10": {"on_each_member's_sign": {"agree": 2, "disagree": 0}, "on_each_pair's_order": {"agree": 1, "disagree": 0}, "mean_difference": 0.04, "mean_absolute_difference_as_percent_of_the_mean_size": 26.7, "mean_absolute_difference_in_changes_between_members_as_percent_of_their_mean_size": 50.0}, "rev-vdW-DF2 against r²SCAN+rVV10": {"on_each_member's_sign": {"agree": 1, "disagree": 0, "too_close_to_tell": 1}, "on_each_pair's_order": {"agree": 1, "disagree": 0}, "mean_difference": -0.02, "mean_absolute_difference_as_percent_of_the_mean_size": 20.0, "mean_absolute_difference_in_changes_between_members_as_percent_of_their_mean_size": 37.5}, "RPBE against r²SCAN+rVV10": {"on_each_member's_sign": {"agree": 2, "disagree": 0}, "on_each_pair's_order": {"agree": 0, "disagree": 0, "too_close_to_tell": 1}, "mean_difference": 0.175, "mean_absolute_difference_as_percent_of_the_mean_size": 116.7, "mean_absolute_difference_in_changes_between_members_as_percent_of_their_mean_size": 106.2}}}, {"quantity": "the saddle's energy from the gas, in eV", "methods_and_checks": [{"for": ["at neighbouring atoms of two dimers in one row (bare Si and bare Si)"], "about": "Plane-wave PAW DFT on slabs in the DFT code, with no zero-point terms. A learned potential proposed the structures, r²SCAN+rVV10 converged them, and any other method is a single point on those. This sort of step missed our check against measurements. Against 3 measured activation energies of hydrides' and HCl's sticking on Si(001) and Ge(001), with zero-point terms added and the lowest of our mechanisms for each, r²SCAN+rVV10 was off by 0.33 eV on average (98% of their mean size), and too low in each. On the same structures the error was 0.26 eV (77%) in HSE06-D3(BJ), 0.21 eV (62%) in rev-vdW-DF2, 0.19 eV (57%) in RPBE. An apparent activation energy of sticking is only a rough measure of the saddle's energy from the gas. RPBE has no dispersion term, so can put a state that dispersion binds, as it does a large adsorbed molecule, far too high. The methods' agreement is therefore also counted without it."}, {"for": ["at the two atoms of one dimer (bare Si and bare Si)"], "about": "Plane-wave PAW DFT on slabs in the DFT code, with no zero-point terms. A learned potential proposed the structures, r²SCAN+rVV10 converged them, and any other method is a single point on those. This sort of step missed our check against measurements. Against 3 measured activation energies of hydrides' and HCl's sticking on Si(001) and Ge(001), with zero-point terms added and the lowest of our mechanisms for each, r²SCAN+rVV10 was off by 0.33 eV on average (98% of their mean size), and too low in each. On the same structures the error was 0.26 eV (77%) in HSE06-D3(BJ), 0.21 eV (62%) in rev-vdW-DF2, 0.19 eV (57%) in RPBE. An apparent activation energy of sticking is only a rough measure of the saddle's energy from the gas. RPBE has no dispersion term, so can put a state that dispersion binds, as it does a large adsorbed molecule, far too high. The methods' agreement is therefore also counted without it. A value “on a cluster” is a hybrid's on the slab, corrected to the named method on a cluster that is cut from it, and so isn't independent of that hybrid's."}], "members": [{"member": "at neighbouring atoms of two dimers in one row (bare Si and bare Si)", "note": "Its own record lists a doubt. Its saddle is very loose, or another motion's.", "r²SCAN+rVV10": -0.35, "HSE06-D3(BJ)": -0.51, "rev-vdW-DF2": -0.57, "RPBE": 0.02}, {"member": "at the two atoms of one dimer (bare Si and bare Si)", "r²SCAN+rVV10": -0.26, "HSE06-D3(BJ)": -0.44, "rev-vdW-DF2": -0.23, "RPBE": 0.32, "ωB97M-V on a cluster": -0.25}], "agreement": {"margin": 0.03, "all methods but RPBE and ωB97M-V on a cluster": {"on_each_member's_sign": {"agree": 2, "disagree": 0}, "on_each_pair's_order": {"agree": 1, "disagree": 0}}, "all methods": {"on_each_member's_sign": {"agree": 0, "disagree": 1, "too_close_to_tell": 1}, "on_each_pair's_order": {"agree": 1, "disagree": 0}}, "HSE06-D3(BJ) against r²SCAN+rVV10": {"on_each_member's_sign": {"agree": 2, "disagree": 0}, "on_each_pair's_order": {"agree": 1, "disagree": 0}, "mean_difference": -0.17, "mean_absolute_difference_as_percent_of_the_mean_size": 55.7, "mean_absolute_difference_in_changes_between_members_as_percent_of_their_mean_size": 22.2}, "rev-vdW-DF2 against r²SCAN+rVV10": {"on_each_member's_sign": {"agree": 2, "disagree": 0}, "on_each_pair's_order": {"agree": 1, "disagree": 0}, "mean_difference": -0.095, "mean_absolute_difference_as_percent_of_the_mean_size": 41.0, "mean_absolute_difference_in_changes_between_members_as_percent_of_their_mean_size": 277.8}, "RPBE against r²SCAN+rVV10": {"on_each_member's_sign": {"agree": 0, "disagree": 1, "too_close_to_tell": 1}, "on_each_pair's_order": {"agree": 1, "disagree": 0}, "mean_difference": 0.475, "mean_absolute_difference_as_percent_of_the_mean_size": 155.7, "mean_absolute_difference_in_changes_between_members_as_percent_of_their_mean_size": 233.3}}}, {"quantity": "the adsorption energy, in eV", "methods_and_checks": [{"for": ["at neighbouring atoms of two dimers in one row (bare Si and bare Si)"], "about": "Plane-wave PAW DFT on slabs in the DFT code, with no zero-point terms. A learned potential proposed the structures, r²SCAN+rVV10 converged them, and any other method is a single point on those. This sort of step missed our check against measurements. Against 3 measured activation energies of hydrides' and HCl's sticking on Si(001) and Ge(001), with zero-point terms added and the lowest of our mechanisms for each, r²SCAN+rVV10 was off by 0.33 eV on average (98% of their mean size), and too low in each. On the same structures the error was 0.26 eV (77%) in HSE06-D3(BJ), 0.21 eV (62%) in rev-vdW-DF2, 0.19 eV (57%) in RPBE. An apparent activation energy of sticking is only a rough measure of the saddle's energy from the gas. RPBE has no dispersion term, so can put a state that dispersion binds, as it does a large adsorbed molecule, far too high. The methods' agreement is therefore also counted without it."}, {"for": ["at the two atoms of one dimer (bare Si and bare Si)"], "about": "Plane-wave PAW DFT on slabs in the DFT code, with no zero-point terms. A learned potential proposed the structures, r²SCAN+rVV10 converged them, and any other method is a single point on those. This sort of step missed our check against measurements. Against 3 measured activation energies of hydrides' and HCl's sticking on Si(001) and Ge(001), with zero-point terms added and the lowest of our mechanisms for each, r²SCAN+rVV10 was off by 0.33 eV on average (98% of their mean size), and too low in each. On the same structures the error was 0.26 eV (77%) in HSE06-D3(BJ), 0.21 eV (62%) in rev-vdW-DF2, 0.19 eV (57%) in RPBE. An apparent activation energy of sticking is only a rough measure of the saddle's energy from the gas. RPBE has no dispersion term, so can put a state that dispersion binds, as it does a large adsorbed molecule, far too high. The methods' agreement is therefore also counted without it. A value “on a cluster” is a hybrid's on the slab, corrected to the named method on a cluster that is cut from it, and so isn't independent of that hybrid's."}], "members": [{"member": "at neighbouring atoms of two dimers in one row (bare Si and bare Si)", "note": "Its own record lists a doubt.", "r²SCAN+rVV10": -0.43, "HSE06-D3(BJ)": -0.65, "rev-vdW-DF2": -0.45, "RPBE": 0.33}, {"member": "at the two atoms of one dimer (bare Si and bare Si)", "r²SCAN+rVV10": -0.49, "HSE06-D3(BJ)": -0.67, "rev-vdW-DF2": -0.47, "RPBE": 0.09, "ωB97M-V on a cluster": -0.6}], "agreement": {"margin": 0.03, "all methods but RPBE and ωB97M-V on a cluster": {"on_each_member's_sign": {"agree": 2, "disagree": 0}, "on_each_pair's_order": {"agree": 0, "disagree": 0, "too_close_to_tell": 1}}, "all methods": {"on_each_member's_sign": {"agree": 0, "disagree": 2}, "on_each_pair's_order": {"agree": 0, "disagree": 0, "too_close_to_tell": 1}}, "HSE06-D3(BJ) against r²SCAN+rVV10": {"on_each_member's_sign": {"agree": 2, "disagree": 0}, "on_each_pair's_order": {"agree": 0, "disagree": 0, "too_close_to_tell": 1}, "mean_difference": -0.2, "mean_absolute_difference_as_percent_of_the_mean_size": 43.5, "mean_absolute_difference_in_changes_between_members_as_percent_of_their_mean_size": 66.7}, "rev-vdW-DF2 against r²SCAN+rVV10": {"on_each_member's_sign": {"agree": 2, "disagree": 0}, "on_each_pair's_order": {"agree": 0, "disagree": 0, "too_close_to_tell": 1}, "mean_difference": 0.0, "mean_absolute_difference_as_percent_of_the_mean_size": 4.3, "mean_absolute_difference_in_changes_between_members_as_percent_of_their_mean_size": 66.7}, "RPBE against r²SCAN+rVV10": {"on_each_member's_sign": {"agree": 0, "disagree": 2}, "on_each_pair's_order": {"agree": 1, "disagree": 0}, "mean_difference": 0.67, "mean_absolute_difference_as_percent_of_the_mean_size": 145.7, "mean_absolute_difference_in_changes_between_members_as_percent_of_their_mean_size": 300.0}}}, {"quantity": "the reaction energy, in eV", "methods_and_checks": [{"for": ["at neighbouring atoms of two dimers in one row (bare Si and bare Si)"], "about": "Plane-wave PAW DFT on slabs in the DFT code, with no zero-point terms. A learned potential proposed the structures, r²SCAN+rVV10 converged them, and any other method is a single point on those. This sort of step missed our check against measurements. Against 3 measured activation energies of hydrides' and HCl's sticking on Si(001) and Ge(001), with zero-point terms added and the lowest of our mechanisms for each, r²SCAN+rVV10 was off by 0.33 eV on average (98% of their mean size), and too low in each. On the same structures the error was 0.26 eV (77%) in HSE06-D3(BJ), 0.21 eV (62%) in rev-vdW-DF2, 0.19 eV (57%) in RPBE. An apparent activation energy of sticking is only a rough measure of the saddle's energy from the gas. RPBE has no dispersion term, so can put a state that dispersion binds, as it does a large adsorbed molecule, far too high. The methods' agreement is therefore also counted without it."}, {"for": ["at the two atoms of one dimer (bare Si and bare Si)"], "about": "Plane-wave PAW DFT on slabs in the DFT code, with no zero-point terms. A learned potential proposed the structures, r²SCAN+rVV10 converged them, and any other method is a single point on those. This sort of step missed our check against measurements. Against 3 measured activation energies of hydrides' and HCl's sticking on Si(001) and Ge(001), with zero-point terms added and the lowest of our mechanisms for each, r²SCAN+rVV10 was off by 0.33 eV on average (98% of their mean size), and too low in each. On the same structures the error was 0.26 eV (77%) in HSE06-D3(BJ), 0.21 eV (62%) in rev-vdW-DF2, 0.19 eV (57%) in RPBE. An apparent activation energy of sticking is only a rough measure of the saddle's energy from the gas. RPBE has no dispersion term, so can put a state that dispersion binds, as it does a large adsorbed molecule, far too high. The methods' agreement is therefore also counted without it. A value “on a cluster” is a hybrid's on the slab, corrected to the named method on a cluster that is cut from it, and so isn't independent of that hybrid's."}], "members": [{"member": "at neighbouring atoms of two dimers in one row (bare Si and bare Si)", "note": "Its own record lists a doubt.", "r²SCAN+rVV10": -2.73, "HSE06-D3(BJ)": -2.92, "rev-vdW-DF2": -2.72, "RPBE": -2.16}, {"member": "at the two atoms of one dimer (bare Si and bare Si)", "r²SCAN+rVV10": -2.67, "HSE06-D3(BJ)": -2.84, "rev-vdW-DF2": -2.46, "RPBE": -1.8, "ωB97M-V on a cluster": -2.8}], "agreement": {"margin": 0.03, "all methods but RPBE and ωB97M-V on a cluster": {"on_each_member's_sign": {"agree": 2, "disagree": 0}, "on_each_pair's_order": {"agree": 1, "disagree": 0}}, "all methods": {"on_each_member's_sign": {"agree": 2, "disagree": 0}, "on_each_pair's_order": {"agree": 1, "disagree": 0}}, "HSE06-D3(BJ) against r²SCAN+rVV10": {"on_each_member's_sign": {"agree": 2, "disagree": 0}, "on_each_pair's_order": {"agree": 1, "disagree": 0}, "mean_difference": -0.18, "mean_absolute_difference_as_percent_of_the_mean_size": 6.7, "mean_absolute_difference_in_changes_between_members_as_percent_of_their_mean_size": 33.3}, "rev-vdW-DF2 against r²SCAN+rVV10": {"on_each_member's_sign": {"agree": 2, "disagree": 0}, "on_each_pair's_order": {"agree": 1, "disagree": 0}, "mean_difference": 0.11, "mean_absolute_difference_as_percent_of_the_mean_size": 4.1, "mean_absolute_difference_in_changes_between_members_as_percent_of_their_mean_size": 333.3}, "RPBE against r²SCAN+rVV10": {"on_each_member's_sign": {"agree": 2, "disagree": 0}, "on_each_pair's_order": {"agree": 1, "disagree": 0}, "mean_difference": 0.72, "mean_absolute_difference_as_percent_of_the_mean_size": 26.7, "mean_absolute_difference_in_changes_between_members_as_percent_of_their_mean_size": 500.0}}}]}